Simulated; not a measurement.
{"formula": "Mg3Sn(CO3)4", "space_group": "R32", "property": "electronic permittivity and Born charges", "method": {"name": "HSE06 perturbation theory, with the ions held, on the structure from r²SCAN", "program": "dft", "known_error": "In our tests of HSE06 on 19 crystals without moments, the electronic permittivity was typically 2% from the measured one, and at worst 35% too low."}, "notes": ["The indices and the reflectance, at normal incidence, hold well below the gap and above the vibrations, and the polarisability is by Clausius and Mossotti's relation. A single permittivity is a mean over directions, and the single index and the reflectance follow from the mean electronic permittivity. The principal indices are listed lowest first, and the birefringence is their spread.", "Tensors have x along a and y in the plane of a and b, and a Born tensor is that of the atom at its site's listed position, with a row for each direction of the field. An element's sites are numbered in the structure's order.", "The values leave out spin–orbit coupling.", "The remaining notes are on the crystal's structure and ground state.", "The gap in r²SCAN is typically 20 to 30% too narrow, by our tests.", "With spin–orbit coupling a gap in r²SCAN is usually too narrow, so it needn't be nearer the real one than the gap without."], "caution": "Some of these results are doubtful; see the notes after them.", "structure": {"cell": {"a": 9.58, "c": 7.885}, "sites": [["Mg", "9d", 0.5465, 0, 0], ["Sn", "3a", 0, 0, 0], ["C", "3b", 0, 0, 0.5], ["C", "9e", 0.4536, 0, 0.5], ["O", "9e", 0.5884, 0, 0.5], ["O", "9e", 0.8655, 0, 0.5], ["O", "18f", 0.0113, 0.2122, 0.1902]], "relaxed_in": "r²SCAN", "starting_structure": "a calculated one from the Alexandria database"}, "values": {"electronic_permittivity": 3.0, "refractive_index": 1.73, "principal_refractive_indices": [1.599, 1.796, 1.796], "birefringence": 0.197, "reflectance_below_the_gap": 0.072, "electronic_polarisability_Å3_per_formula_unit": 20.0, "electronic_permittivity_tensor": [[3.23, 0, 0], [0, 3.23, 0], [0, 0, 2.56]], "born_charges_e": [{"site": "Mg", "mean": 2.35, "tensor": [[2.39, 0, 0], [0, 2.48, 0.09], [0, 0.1, 2.19]]}, {"site": "Sn", "mean": 3.5, "tensor": [[3.47, 0, 0], [0, 3.47, 0], [0, 0, 3.57]]}, {"site": "C1", "mean": 2.26, "tensor": [[3.11, 0, 0], [0, 3.11, 0], [0, 0, 0.57]]}, {"site": "C2", "mean": 2.26, "tensor": [[2.52, 0, 0], [0, 3.9, 0.77], [0, -0.27, 0.34]]}, {"site": "O1", "mean": -1.52, "tensor": [[-2.27, 0, 0], [0, -1.4, -0.03], [0, 0.02, -0.89]]}, {"site": "O2", "mean": -1.54, "tensor": [[-2.57, 0, 0], [0, -1.12, -0.17], [0, -0.09, -0.93]]}, {"site": "O3", "mean": -1.74, "tensor": [[-2.77, 0.34, -0.08], [0.55, -1.39, -0.46], [0.32, -0.5, -1.05]]}]}, "ground_state": {"method": "r²SCAN", "program": "dft", "energy_above_hull_meV_per_atom": 59, "magnetic_order": "none"}, "notes_on_the_results": {"notes": ["The structure's stability wasn't tested in HSE06. In r²SCAN a vibration at Γ is imaginary, at 63i cm⁻¹."]}, "run_times": {"this_property": ["HSE06 single point (20 atoms, 3×3×3 k-mesh): 10 s on 16 vCPUs (AMD EPYC).", "HSE06 DFPT permittivity and Born charges with their ground state (20 atoms, 3×3×3 k-mesh, further k-points of its own for the field's response): 49 s on 16 vCPUs (AMD EPYC).", "Together these used 16 vCPU-minutes."]}}